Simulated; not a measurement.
{"series": "Ions by the loss of iBu from MH2(iBu), in the gas", "what_changes": "the central atom, M", "about": "These values are gathered from the members' own records, and the series may have further members that aren't given here. A pair of members is compared in the methods that have both. The methods disagree on it if two put it in opposite orders, each by more than any stated margin, and it's otherwise too close to tell if one is within that margin. Signs are counted likewise. A percentage is null where the mean size is within the margin. Agreement between methods doesn't show that they're right.", "quantities": [{"quantity": "the threshold at 0 K of dissociative attachment, with the electron on what is lost, in eV", "methods_and_checks": ["A threshold is the least energy that an electron has to bring for the parts at rest, with no barrier or resonance calculated, and a negative one means that the step gives out energy. Single points in PySCF, in a triple-zeta basis with diffuse functions (quadruple zeta for CCSD(T)), on ωB97X-D3(BJ) structures, with a shared spin–orbit shift and, unless the value is vertical, zero-point energy. A member may never have been made. Each ion has the lowest form that any start reached. Other isomers weren't searched for, and may lie lower. Thresholds of attachment aren't checked against measurements."], "members": [{"member": "e⁻ + AlH2(iBu) → AlH2 + iBu⁻", "ωB97M-V": 3.33, "PBE0-D3(BJ)": 3.22, "r²SCAN-D4": 3.1, "B2GP-PLYP-D3(BJ)": 3.27, "CCSD(T)": 3.23}, {"member": "e⁻ + SiH2(iBu) → SiH2 + iBu⁻", "ωB97M-V": 2.46, "PBE0-D3(BJ)": 2.85, "r²SCAN-D4": 2.86, "B2GP-PLYP-D3(BJ)": 2.68, "CCSD(T)": 2.52}, {"member": "e⁻ + GeH2(iBu) → GeH2 + iBu⁻", "ωB97M-V": 1.93, "PBE0-D3(BJ)": 2.18, "r²SCAN-D4": 2.17, "B2GP-PLYP-D3(BJ)": 2.11, "CCSD(T)": 1.98}], "agreement": {"margin": 0.05, "all methods": {"on_each_member's_sign": {"agree": 3, "disagree": 0}, "on_each_pair's_order": {"agree": 3, "disagree": 0}}, "PBE0-D3(BJ) against ωB97M-V": {"on_each_member's_sign": {"agree": 3, "disagree": 0}, "on_each_pair's_order": {"agree": 3, "disagree": 0}, "mean_difference": 0.177, "mean_absolute_difference_as_percent_of_the_mean_size": 9.7, "mean_absolute_difference_in_changes_between_members_as_percent_of_their_mean_size": 35.7}, "r²SCAN-D4 against ωB97M-V": {"on_each_member's_sign": {"agree": 3, "disagree": 0}, "on_each_pair's_order": {"agree": 3, "disagree": 0}, "mean_difference": 0.137, "mean_absolute_difference_as_percent_of_the_mean_size": 11.3, "mean_absolute_difference_in_changes_between_members_as_percent_of_their_mean_size": 45.0}, "B2GP-PLYP-D3(BJ) against ωB97M-V": {"on_each_member's_sign": {"agree": 3, "disagree": 0}, "on_each_pair's_order": {"agree": 3, "disagree": 0}, "mean_difference": 0.113, "mean_absolute_difference_as_percent_of_the_mean_size": 6.0, "mean_absolute_difference_in_changes_between_members_as_percent_of_their_mean_size": 20.0}, "CCSD(T) against ωB97M-V": {"on_each_member's_sign": {"agree": 3, "disagree": 0}, "on_each_pair's_order": {"agree": 3, "disagree": 0}, "mean_difference": 0.00333, "mean_absolute_difference_as_percent_of_the_mean_size": 2.7, "mean_absolute_difference_in_changes_between_members_as_percent_of_their_mean_size": 11.4}}}, {"quantity": "the threshold at 0 K of dissociative ionisation, in eV", "methods_and_checks": ["A threshold is the least energy that an electron has to bring for the parts at rest, with no barrier or resonance calculated, and a negative one means that the step gives out energy. Single points in PySCF, in a triple-zeta basis with diffuse functions (quadruple zeta for CCSD(T)), on ωB97X-D3(BJ) structures, with a shared spin–orbit shift and, unless the value is vertical, zero-point energy. A member may never have been made. Each ion has the lowest form that any start reached. Other isomers weren't searched for, and may lie lower. The check that follows covers only the members that are marked as within it. On 16 measured thresholds of dissociative ionisation (of halomethanes, three hydrides and three carbonyls), ωB97M-V is off by a mean of 0.25 eV (2.1%), which passes the limit of 3% that was set beforehand, as do its trends."], "members": [{"member": "e⁻ + AlH2(iBu) → AlH2⁺ + iBu + 2 e⁻", "ωB97M-V": 10.37, "PBE0-D3(BJ)": 10.37, "r²SCAN-D4": 10.3, "B2GP-PLYP-D3(BJ)": 10.31, "CCSD(T)": 10.43}, {"member": "e⁻ + SiH2(iBu) → SiH2⁺ + iBu + 2 e⁻", "ωB97M-V": 11.57, "PBE0-D3(BJ)": 11.71, "r²SCAN-D4": 11.64, "B2GP-PLYP-D3(BJ)": 11.57, "CCSD(T)": 11.72}, {"member": "e⁻ + GeH2(iBu) → GeH2⁺ (as loosely held pieces) + iBu + 2 e⁻", "note": "GeH2⁺ has 2 stretched or broken Ge–H bonds (2.19 Å) and 1 new H–H contact at a bonding distance (0.77 Å). Without the long bonds, its pieces are Ge (Hirshfeld charge +0.82) and H2 (Hirshfeld charge +0.18). So this value isn't comparable with an intact ion's.", "ωB97M-V": 10.73, "PBE0-D3(BJ)": 10.91, "r²SCAN-D4": 10.98, "B2GP-PLYP-D3(BJ)": 10.84, "CCSD(T)": 10.97}], "agreement": {"margin": 0.05, "all methods": {"on_each_member's_sign": {"agree": 3, "disagree": 0}, "on_each_pair's_order": {"agree": 3, "disagree": 0}}, "PBE0-D3(BJ) against ωB97M-V": {"on_each_member's_sign": {"agree": 3, "disagree": 0}, "on_each_pair's_order": {"agree": 3, "disagree": 0}, "mean_difference": 0.107, "mean_absolute_difference_as_percent_of_the_mean_size": 1.0, "mean_absolute_difference_in_changes_between_members_as_percent_of_their_mean_size": 15.0}, "r²SCAN-D4 against ωB97M-V": {"on_each_member's_sign": {"agree": 3, "disagree": 0}, "on_each_pair's_order": {"agree": 3, "disagree": 0}, "mean_difference": 0.0833, "mean_absolute_difference_as_percent_of_the_mean_size": 1.2, "mean_absolute_difference_in_changes_between_members_as_percent_of_their_mean_size": 26.7}, "B2GP-PLYP-D3(BJ) against ωB97M-V": {"on_each_member's_sign": {"agree": 3, "disagree": 0}, "on_each_pair's_order": {"agree": 3, "disagree": 0}, "mean_difference": 0.0167, "mean_absolute_difference_as_percent_of_the_mean_size": 0.5, "mean_absolute_difference_in_changes_between_members_as_percent_of_their_mean_size": 14.2}, "CCSD(T) against ωB97M-V": {"on_each_member's_sign": {"agree": 3, "disagree": 0}, "on_each_pair's_order": {"agree": 3, "disagree": 0}, "mean_difference": 0.15, "mean_absolute_difference_as_percent_of_the_mean_size": 1.4, "mean_absolute_difference_in_changes_between_members_as_percent_of_their_mean_size": 15.0}}}, {"quantity": "the threshold at 0 K of dissociative attachment, with the electron on what remains, in eV", "methods_and_checks": ["A threshold is the least energy that an electron has to bring for the parts at rest, with no barrier or resonance calculated, and a negative one means that the step gives out energy. Single points in PySCF, in a triple-zeta basis with diffuse functions (quadruple zeta for CCSD(T)), on ωB97X-D3(BJ) structures, with a shared spin–orbit shift and, unless the value is vertical, zero-point energy. A member may never have been made. Each ion has the lowest form that any start reached. Other isomers weren't searched for, and may lie lower. Thresholds of attachment aren't checked against measurements."], "members": [{"member": "e⁻ + AlH2(iBu) → AlH2⁻ + iBu", "ωB97M-V": 2.29, "PBE0-D3(BJ)": 2.15, "r²SCAN-D4": 2.08, "B2GP-PLYP-D3(BJ)": 2.33, "CCSD(T)": 2.22}, {"member": "e⁻ + SiH2(iBu) → SiH2⁻ + iBu", "ωB97M-V": 1.55, "PBE0-D3(BJ)": 1.54, "r²SCAN-D4": 1.4, "B2GP-PLYP-D3(BJ)": 1.64, "CCSD(T)": 1.55}, {"member": "e⁻ + GeH2(iBu) → GeH2⁻ + iBu", "ωB97M-V": 0.99, "PBE0-D3(BJ)": 0.95, "r²SCAN-D4": 0.78, "B2GP-PLYP-D3(BJ)": 1.07, "CCSD(T)": 1.02}], "agreement": {"margin": 0.05, "all methods": {"on_each_member's_sign": {"agree": 3, "disagree": 0}, "on_each_pair's_order": {"agree": 3, "disagree": 0}}, "PBE0-D3(BJ) against ωB97M-V": {"on_each_member's_sign": {"agree": 3, "disagree": 0}, "on_each_pair's_order": {"agree": 3, "disagree": 0}, "mean_difference": -0.0633, "mean_absolute_difference_as_percent_of_the_mean_size": 3.9, "mean_absolute_difference_in_changes_between_members_as_percent_of_their_mean_size": 10.0}, "r²SCAN-D4 against ωB97M-V": {"on_each_member's_sign": {"agree": 3, "disagree": 0}, "on_each_pair's_order": {"agree": 3, "disagree": 0}, "mean_difference": -0.19, "mean_absolute_difference_as_percent_of_the_mean_size": 11.8, "mean_absolute_difference_in_changes_between_members_as_percent_of_their_mean_size": 4.6}, "B2GP-PLYP-D3(BJ) against ωB97M-V": {"on_each_member's_sign": {"agree": 3, "disagree": 0}, "on_each_pair's_order": {"agree": 3, "disagree": 0}, "mean_difference": 0.07, "mean_absolute_difference_as_percent_of_the_mean_size": 4.3, "mean_absolute_difference_in_changes_between_members_as_percent_of_their_mean_size": 3.8}, "CCSD(T) against ωB97M-V": {"on_each_member's_sign": {"agree": 3, "disagree": 0}, "on_each_pair's_order": {"agree": 3, "disagree": 0}, "mean_difference": -0.0133, "mean_absolute_difference_as_percent_of_the_mean_size": 2.1, "mean_absolute_difference_in_changes_between_members_as_percent_of_their_mean_size": 7.7}}}]}